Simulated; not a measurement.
{"material": "amorphous SiO₂/largely crystalline HfO₂ with an oxide layer of 75% Dy and 25% B", "family": "dipole layers between amorphous silica and largely crystalline hafnia", "design": {"dopant": "Dy", "codopant": "B", "share": 25}, "added_cations_1e14_per_cm2": {"B": 1.81, "Dy": 5.44}, "method": "Learned potentials made this structure. NEP89 quenched the two films, and PET-MAD relaxed them, and then, with every mass set to 25 u, melted the middle of the stack at 5000 K, held it at 3200 K for 4.5 ps, cooled it to 1400 K in 9 ps and then to 100 K, and relaxed it. r²SCAN in our DFT code at 500 eV (PAW, Γ point, dipole correction) then relaxed it for up to 12 steps, towards 0.12 eV/Å. Atoms tagged 0 stayed where the potentials put them, and those tagged 2 moved as one body. The undoped stacks' and crystalline oxides' values were calculated beforehand in our DFT code, with the same PAW files. A threshold shift is the vacuum step of a blank, which is the same stack with a layer of HfO₂, less this stack's. The learned potential is poor for open 4f shells, so it melted Y in place of Dy, and only the DFT relaxation tells the two apart. There Dy is trivalent, with its 4f electrons held in the core, so their levels are left out of the gap.", "check_against_measurements": "This method missed its check: for six elements, differences between mean shifts were 0.32 V off, where 0.25 was allowed and predicting no change gives 0.44. That supports a large change's direction, and not its size. The other quantities are unchecked. No measured shift was compared for B. Measured with Dy alone, in other stacks: about −0.25 V from a 1 nm cap, of which an unknown share reached the interface (Van Elshocht et al., Journal of Vacuum Science and Technology B 27, 209, 2009).", "limits": "There is no silicon channel, gate metal or fixed charge, and the layer was put at the interface by hand. The potentials have no explicit long-range electrostatics. PET-MAD's energies favour large dipoles more than r²SCAN's do, so it probably exaggerates differences between layers. The slab's free faces can set its gap. The melt's height is fixed by an assumed volume for each oxide, which the added thickness mostly repeats.", "note": "This is one small glass. Its step scatters from glass to glass by 0.6 to 1.2 V, depending on the layer, so only the mean of many is a prediction. A state's shares are as our DFT code divides it among the atoms, and another division would give other shares.", "caution": "Some of these results are doubtful; see the notes after them.", "zero_of_the_shifts": "The blank only adds HfO₂ to HfO₂, which should shift nothing, yet its vacuum step lies 0.26 ± 0.05 V from that of the stack with no layer, for an unknown cause. So the zero of these shifts is unsure by about that much, and those from the blank were mostly more negative than the measured ones. This layer's mean shift is negative from the blank and positive from the stack with no layer, so the calculation doesn't show which way it moves a threshold.", "threshold_shift_of_all_cells_V": {"mean": -0.259, "standard_error": 0.069, "cells": 128, "mean_from_the_stack_with_no_layer": 0.006}, "r2SCAN": {"vacuum_step_hafnia_less_silica_eV": -1.727, "slab_gap_eV": 4.277, "highest_filled_state_shares": {"O": 0.94, "Si": 0.01, "Hf": 0.04, "B": 0.01, "Dy": 0.01}, "lowest_empty_state_shares": {"O": 0.39, "Si": 0.0, "Hf": 0.6, "B": 0.0, "Dy": 0.0}, "threshold_shift_V": 0.96, "largest_force_left_eV_per_angstrom": 0.11, "dopants": {"B": {"effective_coordination_number": 2.99, "oxygen_bond_angstrom": 1.369, "share_of_its_oxygens_on_Si": 0.33, "share_of_its_oxygens_on_Hf": 0.5}, "Dy": {"effective_coordination_number": 4.89, "oxygen_bond_angstrom": 2.228, "share_of_its_oxygens_on_Si": 0.5, "share_of_its_oxygens_on_Hf": 0.45}}, "Si_O_Si_bridges": 41, "oxygens_on_one_Si": 14, "O_O_bonds": 0}, "structure_from_the_learned_potentials": {"cell_angstrom": [10.5, 10.5, 29.0], "elements": "O Si Si O O Si Si O O Si O O O O O O Si Si O O O O O Si O O O O O Si O O Si Si Si O O O O O Si O Si O O Si O Si O O O O O O Si Si Si O Si O Si O O O O O Si Si Si O O O O O Hf O O O O O Hf O Hf O Hf O O O O Hf O O O O O Hf O Hf Hf O Hf O O Hf Hf O O O O Hf O O Hf O O Hf Hf O Hf Hf O Hf Hf O O O Hf O O O O Hf O Hf O O Hf Hf O O O O O O O B O O Dy O Dy B O O Dy Dy O O O Dy O O Dy O", "tags": "10001001011011011111001100001111101001110010110010011001110010110010011122221221212122121122222112222121121211221221121211111121211221122211111111111111111111111111", "positions_angstrom": [[2.108, 4.712, 10.184], [0.858, 0.258, 6.596], [0.683, 7.931, 6.248], [0.767, 7.976, 7.878], [8.323, 5.104, 12.425], [5.648, 7.048, 6.502], [1.409, 3.101, 6.661], [4.479, 5.821, 12.88], [6.904, 7.275, 5.45], [6.532, 1.742, 11.927], [0.638, 0.733, 11.673], [8.52, 2.298, 8.123], [5.158, 2.553, 11.897], [6.387, 0.399, 12.835], [2.857, 6.079, 7.967], [3.119, 10.463, 11.977], [2.627, 8.972, 11.419], [8.884, 3.598, 12.145], [9.279, 9.8, 12.709], [2.283, 8.871, 9.846], [10.346, 3.455, 6.402], [1.143, 9.414, 5.714], [2.15, 4.884, 14.354], [10.457, 9.735, 11.668], [4.306, 6.373, 5.846], [8.108, 4.556, 6.902], [7.948, 8.412, 7.534], [8.141, 2.042, 5.65], [7.76, 2.53, 12.696], [7.847, 2.733, 9.55], [8.78, 7.479, 11.405], [4.285, 6.28, 10.172], [4.79, 6.766, 11.62], [8.178, 8.204, 5.914], [2.441, 0.263, 16.271], [1.36, 10.481, 8.118], [1.685, 6.778, 5.72], [2.579, 2.064, 10.569], [6.827, 8.832, 9.578], [2.331, 2.154, 13.231], [8.206, 0.493, 6.204], [6.148, 6.028, 7.65], [8.941, 6.564, 12.782], [6.993, 0.261, 7.298], [10.429, 4.874, 15.636], [2.122, 1.288, 11.899], [1.627, 2.932, 8.248], [8.802, 3.104, 6.727], [10.213, 9.417, 10.047], [5.395, 8.51, 7.232], [6.852, 3.969, 9.153], [8.997, 3.329, 10.529], [6.344, 7.057, 11.384], [9.749, 0.4, 6.718], [2.838, 5.842, 6.373], [2.519, 3.243, 9.527], [7.52, 7.462, 10.321], [6.329, 9.129, 14.983], [6.639, 9.308, 7.967], [1.596, 1.596, 6.028], [0.806, 5.809, 14.588], [2.412, 4.269, 6.088], [3.991, 8.192, 11.834], [7.06, 1.563, 10.354], [9.667, 7.594, 5.724], [8.064, 9.692, 5.209], [3.366, 5.348, 9.3], [0.899, 9.18, 8.969], [7.376, 5.182, 8.219], [8.01, 6.292, 9.265], [10.494, 6.298, 13.272], [3.95, 3.841, 8.958], [4.503, 6.638, 21.98], [4.173, 8.387, 23.791], [3.024, 10.138, 23.365], [6.982, 4.888, 23.744], [0.538, 8.4, 20.147], [9.426, 8.391, 23.788], [7.025, 10.141, 21.785], [0.482, 1.336, 20.116], [0.361, 1.388, 22.258], [4.169, 4.792, 16.838], [5.618, 4.887, 22.266], [5.621, 10.23, 18.274], [3.028, 3.137, 23.362], [1.73, 4.893, 23.741], [0.402, 6.62, 18.149], [7.03, 6.632, 21.783], [1.422, 1.509, 16.378], [1.723, 10.122, 19.618], [4.501, 3.138, 21.972], [4.499, 10.14, 21.98], [9.752, 6.641, 21.975], [1.728, 1.388, 23.731], [9.425, 4.893, 23.791], [4.604, 8.422, 18.301], [3.233, 5.725, 18.799], [8.281, 6.638, 23.368], [5.616, 1.39, 22.27], [9.423, 1.384, 23.786], [8.279, 3.139, 23.373], [5.865, 8.375, 20.182], [1.775, 3.142, 21.778], [7.197, 3.291, 19.42], [7.309, 7.566, 15.764], [7.031, 3.138, 21.787], [5.804, 1.45, 20.165], [9.751, 3.142, 21.983], [3.192, 3.358, 18.465], [4.429, 1.466, 18.635], [9.745, 10.138, 21.97], [6.984, 8.388, 23.737], [1.539, 3.007, 19.67], [1.775, 10.135, 21.778], [1.78, 6.637, 21.778], [7.096, 10.204, 19.688], [9.628, 4.968, 17.614], [4.17, 1.392, 23.791], [9.714, 8.33, 17.917], [3.027, 6.637, 23.366], [7.954, 3.79, 17.259], [6.08, 4.129, 16.329], [7.1, 6.618, 19.628], [1.342, 7.155, 15.379], [0.876, 4.873, 20.188], [8.68, 9.214, 16.413], [0.366, 4.892, 22.264], [3.028, 10.488, 17.826], [1.732, 8.39, 23.735], [0.166, 3.272, 18.146], [6.0, 4.902, 20.076], [8.279, 10.137, 23.367], [6.981, 1.392, 23.746], [1.723, 6.712, 19.681], [0.317, 10.012, 18.141], [4.172, 4.884, 23.786], [0.365, 8.392, 22.26], [5.613, 8.389, 22.266], [8.61, 6.684, 17.119], [8.303, 8.54, 19.317], [6.15, 7.124, 17.958], [5.433, 3.181, 14.839], [6.108, 5.952, 15.455], [3.058, 8.311, 14.237], [10.262, 3.362, 12.871], [2.001, 8.36, 15.08], [8.142, 1.343, 19.064], [8.242, 7.261, 14.068], [3.877, 6.387, 15.164], [1.187, 8.721, 12.137], [4.048, 3.627, 13.269], [3.547, 4.648, 18.042], [2.998, 8.409, 19.535], [3.876, 7.876, 16.649], [4.641, 9.908, 13.844], [9.791, 1.324, 17.43], [8.467, 5.032, 19.417], [2.977, 1.338, 19.954], [1.565, 9.476, 15.728], [0.605, 2.777, 14.666], [9.331, 1.543, 15.345], [3.738, 0.55, 15.382], [8.149, 10.49, 14.321], [5.746, 2.912, 18.035]]}, "structure_after_r2SCAN": {"cell_angstrom": [10.5, 10.5, 29.0], "elements": "O Si Si O O Si Si O O Si O O O O O O Si Si O O O O O Si O O O O O Si O O Si Si Si O O O O O Si O Si O O Si O Si O O O O O O Si Si Si O Si O Si O O O O O Si Si Si O O O O O Hf O O O O O Hf O Hf O Hf O O O O Hf O O O O O Hf O Hf Hf O Hf O O Hf Hf O O O O Hf O O Hf O O Hf Hf O Hf Hf O Hf Hf O O O Hf O O O O Hf O Hf O O Hf Hf O O O O O O O B O O Dy O Dy B O O Dy Dy O O O Dy O O Dy O", "tags": "10001001011011011111001100001111101001110010110010011001110010110010011122221221212122121122222112222121121211221221121211111121211221122211111111111111111111111111", "positions_angstrom": [[2.219, 4.726, 10.207], [0.858, 0.258, 6.596], [0.683, 7.931, 6.248], [0.767, 7.976, 7.878], [8.273, 5.173, 12.386], [5.648, 7.048, 6.502], [1.409, 3.101, 6.661], [4.39, 5.9, 12.723], [6.904, 7.275, 5.45], [6.535, 1.806, 11.862], [0.594, 0.776, 11.594], [8.52, 2.298, 8.123], [5.136, 2.563, 11.769], [6.415, 0.466, 12.768], [2.857, 6.079, 7.967], [3.07, 10.522, 11.949], [2.613, 9.016, 11.404], [8.866, 3.68, 12.098], [9.244, 9.85, 12.644], [2.269, 8.876, 9.837], [10.346, 3.455, 6.402], [1.143, 9.414, 5.714], [2.094, 5.048, 14.291], [10.426, 9.773, 11.616], [4.306, 6.373, 5.846], [8.108, 4.556, 6.902], [7.948, 8.412, 7.534], [8.141, 2.042, 5.65], [7.733, 2.619, 12.645], [7.866, 2.752, 9.535], [8.79, 7.548, 11.34], [4.409, 6.297, 10.048], [4.808, 6.848, 11.503], [8.178, 8.204, 5.914], [2.432, 0.427, 16.012], [1.36, 10.481, 8.118], [1.685, 6.778, 5.72], [2.587, 2.112, 10.574], [6.822, 8.861, 9.57], [2.254, 2.214, 13.204], [8.206, 0.493, 6.204], [6.148, 6.028, 7.65], [8.928, 6.63, 12.705], [6.993, 0.261, 7.298], [10.32, 5.137, 15.497], [2.058, 1.336, 11.876], [1.627, 2.932, 8.248], [8.802, 3.104, 6.727], [10.19, 9.434, 10.009], [5.395, 8.51, 7.232], [6.852, 3.969, 9.153], [9.002, 3.392, 10.492], [6.376, 7.108, 11.386], [9.749, 0.4, 6.718], [2.838, 5.842, 6.373], [2.552, 3.258, 9.496], [7.524, 7.494, 10.285], [6.258, 9.2, 14.87], [6.639, 9.308, 7.967], [1.596, 1.596, 6.028], [0.751, 5.997, 14.443], [2.412, 4.269, 6.088], [4.033, 8.28, 11.675], [7.102, 1.568, 10.326], [9.667, 7.594, 5.724], [8.064, 9.692, 5.209], [3.438, 5.346, 9.26], [0.899, 9.18, 8.969], [7.376, 5.182, 8.219], [8.004, 6.3, 9.256], [10.501, 6.349, 13.06], [3.976, 3.83, 8.89], [4.341, 6.849, 21.57], [4.011, 8.599, 23.381], [2.863, 10.349, 22.956], [6.82, 5.099, 23.335], [0.385, 8.577, 19.735], [9.264, 8.602, 23.379], [6.863, 10.353, 21.376], [0.373, 1.552, 19.693], [0.199, 1.6, 21.849], [4.247, 5.005, 16.614], [5.456, 5.099, 21.857], [5.574, 10.453, 17.84], [2.866, 3.349, 22.953], [1.568, 5.105, 23.332], [0.386, 6.852, 17.751], [6.869, 6.843, 21.374], [1.472, 1.685, 16.253], [1.659, 10.31, 19.259], [4.339, 3.349, 21.562], [4.337, 10.352, 21.571], [9.59, 6.853, 21.566], [1.566, 1.6, 23.322], [9.263, 5.105, 23.382], [4.435, 8.702, 17.954], [3.164, 5.844, 18.549], [8.119, 6.85, 22.959], [5.454, 1.602, 21.86], [9.261, 1.595, 23.377], [8.117, 3.35, 22.964], [5.705, 8.576, 19.774], [1.613, 3.353, 21.369], [7.086, 3.505, 19.092], [7.245, 7.696, 15.662], [6.869, 3.35, 21.377], [5.637, 1.642, 19.774], [9.589, 3.354, 21.573], [3.172, 3.523, 18.11], [4.358, 1.648, 18.198], [9.583, 10.35, 21.56], [6.822, 8.599, 23.327], [1.493, 3.194, 19.28], [1.613, 10.347, 21.368], [1.618, 6.849, 21.369], [6.965, 10.414, 19.309], [9.61, 5.159, 17.539], [4.008, 1.604, 23.381], [9.664, 8.517, 17.774], [2.865, 6.848, 22.957], [7.921, 4.027, 17.033], [6.083, 4.262, 15.99], [7.019, 6.846, 19.16], [1.238, 7.415, 15.09], [0.692, 5.074, 19.732], [8.633, 9.318, 16.234], [0.204, 5.104, 21.854], [2.995, 10.499, 17.544], [1.57, 8.602, 23.326], [0.16, 3.439, 17.746], [5.868, 5.136, 19.608], [8.117, 10.349, 22.958], [6.82, 1.604, 23.336], [1.67, 6.9, 19.298], [0.302, 10.178, 17.776], [4.01, 5.095, 23.376], [0.203, 8.603, 21.851], [5.452, 8.601, 21.857], [8.383, 6.854, 17.301], [8.197, 8.792, 19.12], [6.011, 7.459, 17.537], [5.321, 3.35, 14.536], [6.09, 6.097, 15.18], [3.095, 8.429, 14.004], [10.249, 3.453, 12.808], [1.994, 8.543, 14.796], [8.04, 1.547, 18.787], [8.306, 7.328, 14.025], [3.853, 6.5, 14.939], [1.164, 8.782, 12.112], [3.927, 3.722, 12.99], [3.562, 4.815, 17.766], [2.896, 8.593, 19.292], [3.56, 7.958, 16.461], [4.648, 10.062, 13.718], [9.734, 1.499, 17.279], [8.395, 5.132, 19.266], [2.869, 1.523, 19.53], [1.567, 9.744, 15.301], [0.581, 3.002, 14.641], [9.321, 1.693, 15.203], [3.828, 0.749, 15.291], [8.156, 10.594, 14.244], [5.71, 3.029, 17.63]]}, "notes_on_the_results": {"known_limit": "Where our DFT code holds a lanthanide's 4f shell in the core, it uses pslibrary's PAW files with an added f projector. That projector was set by agreement with VASP, so a repeat in VASP isn't wholly independent. "}, "run_times": ["melt and quench of 2 cells with the learned potential PET-MAD, 64 runs (164 atoms): 3,274 to 5,510 s each on 4 vCPUs (AMD EPYC).", "r²SCAN relaxation in our DFT code, 128 runs (164 atoms): 138 to 979 s each on 16 vCPUs (AMD EPYC, Intel Xeon).", "HSE06 single point in our DFT code, 4 runs (164 atoms): 504 to 807 s each on 16 vCPUs (AMD EPYC)."]}